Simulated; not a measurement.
{"formula": "V3CoN", "space_group": "Cmcm", "property": "magnetic ground state among collinear orders", "method": {"name": "r²SCAN", "program": "dft", "known_error": "On metals of V to Ni other than oxides and halides in our tests, it told rightly whether a magnet has a net moment or is an antiferromagnet in 82 of 96, made strong magnets' net moments 14% too large on average, and gave moments to 13 of 22 that have no magnetic order. Its competing phases and elements may have used any of our builds. Put on one zero, their energies agreed within 0.13 meV per atom in nine of ten, but about one magnetic run in fifty ended in another state."}, "notes": ["The moments are spins alone, and a site's is that within a sphere whose radius is about 0.4 of its atom's shortest bond.", "A label such as V1 counts that element's sites, in the structure's order.", "Plain r²SCAN's moments in the antiferromagnetic metals that we tested were about right where the measured ones are large, but 1 to 2 μB too high where those are about 2 μB or less. Plain r²SCAN also gives moments, small or large, to many metals that have no magnetic order."], "caution": "Some of these results are doubtful; see the notes after them.", "structure": {"cell": {"a": 2.867, "b": 10.003, "c": 7.713}, "sites": [["V", "4c", 0, 0.0462, 0.25], ["V", "8f", 0, 0.3675, 0.0477], ["Co", "4c", 0, 0.7438, 0.25], ["N", "4a", 0, 0, 0]], "relaxed_in": "r²SCAN", "starting_structure": "a calculated one from the Open Quantum Materials Database"}, "values": {"magnetic_order": "antiferromagnetic", "kind_of_order_is_decided_in_this_method": true, "net_moment_μB_per_formula_unit": 0.0, "site_moments_μB": {"V1": [0.08, -0.08], "V2": [0.25, -0.25], "Co": [1.38, -1.38]}, "list_of_orders": [{"order": "the ground state's order (spins opposed in none of the Co–Co pairs at 2.85 Å, none at 4.12 Å, all at 5.22 Å and all at 6.25 Å)", "energy_meV_per_magnetic_atom": -34}, {"order": "parallel spins", "energy_meV_per_magnetic_atom": 0}, {"order": "spins opposed in none of the Co–Co pairs at 2.85 Å, all at 4.12 Å, none at 5.22 Å and all at 6.25 Å", "energy_meV_per_magnetic_atom": 2.0}, {"order": "spins opposed in all of the Co–Co pairs at 2.85 Å, half at 4.12 Å, half at 5.22 Å and none at 6.25 Å", "energy_meV_per_magnetic_atom": 67}]}, "ground_state": {"method": "r²SCAN", "program": "dft", "energy_above_hull_meV_per_atom": 74}, "notes_on_the_results": {"notes": ["By their coarse meshes of k-points, the list's energies can be several meV off.", "Spins are parallel out to 4.12 Å, and opposed in all of the Co–Co pairs at 5.20 Å and in none at 5.73 Å. The spins form alternating (010) layers, 5.0 Å apart. The pairs that N bridges at over 140° are V–N–V at 3.97 Å (180°), all opposed.", "This is the lowest state found from 61 collinear starts. The list's distances and energies, per Co, are from rougher runs with fewer k-points, on the structure relaxed from parallel spins. With the two compared states relaxed and with the full k-points, this state lies 41 meV per Co below parallel spins. The list leaves out further states, from +71 up."]}}